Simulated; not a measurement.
{"film": "amorphous SnO₂", "defect": "one added H", "series": "Added H atoms in amorphous SnO₂, from site to site", "method": "Plane-wave PAW DFT in our DFT code, at the one k-point (¼, ¼, ¼) and at the film's own fixed lattice. r²SCAN found the structures, with the middle of a smooth cutoff at 330 eV in the searches and then at 540 eV. HSE06, DD-PBE0 and HISS are single points at those structures, at 510 eV. DD-PBE0 has 1/ε∞ = 0.259 of exact exchange, by the film's calculated ε∞, and HISS is a double range-separated hybrid. An even number of electrons was relaxed without spin, and then tested for a lower magnetic state in r²SCAN, but in the hybrids only at saddles with a narrow gap. \"HSE06, relaxed\" is no single point, but has each structure converged again in HSE06. At each charge DFT relaxed starting structures about the site, and for a full shell that stayed there a learned potential proposed more. The lowest form at the site was taken, which needn't be the lowest in the cell. Where hops were searched, it then settled, step by step, into any lower minimum that it reaches with its electrons kept, either over less than 0.2 eV or, if that minimum is no hop away, by a way no higher than its lowest hop. Values are for the settled form unless they say otherwise. H was searched throughout one sphere, of radius 3.5 Å about an O, so its forms lie at different places. At +1 it's a hydroxyl. At −1 it was searched as H⁻ on metal, and separately as a hydroxyl beside two electrons that metals trap within 4.2 Å of the H, and a level takes the lower of those in each method unless it says otherwise. That second search mostly began by drawing two metals together as the O between them made way, or by making room for a lone pair on any Sn, Sb or Ge. It had no learned potential, hops or settling, so how fast its form arises is unknown, and charge 0 wasn't started from it. A formation energy has the Fermi level at the conduction edge, counts O from ½O₂ and H from ½H₂ at rest, and has Kumagai and Oba's correction for a charge's images. A level (q/q′) is the Fermi level at which those charges tie. Levels are counted from the same method's conduction edge in the perfect cell, with its atoms at rest, so a negative one is in the gap and a positive one in the band. That edge is at Γ, from a 2×2×2 mesh. Electrons that spread over more than a quarter of the atoms are the band's, and give no value. Atoms' shares and charges, lengths and harmonic wavenumbers are r²SCAN's. A free energy adds the ideal gas and three modes for each atom that comes or goes, and no other change in the film's vibrations or edges. To see whether the glass itself had relaxed, each full shell's form was undone, with any missing O put back in the best of up to 25 holes. A form one hop away wasn't, and may include such a gain. It's the end of one of the lowest few hops, and others may end lower. A metal counts as bonded to O and to H within 2.6 and 2.35 Å for Sn. A bond to O is broken or made if it passes that by 0.15 Å on both sides. Coordinates are in Å from the O, the vacant site, the H or the middle of two H.", "film's_making": "The film is modelled by 6 cubic and periodic cells of 156 atoms, with no surface and no hydrogen of their own. They're fully oxidised (Sn at +4), so no cation dopes them, and they have no carriers. A learned potential cooled each from a melt, at 30 K/ps from 1,900 to 700 K, at no pressure. r²SCAN relaxed the cells to zero pressure, though a cube keeps a shear stress, mostly of 1 to 2 GPa, and aged them: it put a vacancy (neutral, and +2) or a proton at each O, or a hydride beside each metal atom, relaxed, undid that and relaxed again, and kept forms that were over 0.04 eV lower with no O–O or metal–metal bond. A wider search can still find lower ones. A sputtered or ALD film isn't made so, and its structure may differ.", "known_errors": "A random sample of defects was repeated, across some tens of amorphous oxides of In or Sn with various other cations. At the same structures, 34 r²SCAN levels differed in VASP by 0.03 eV, and 70 formation energies by 0.05 (root mean squares; 2 and 4% of the gap). From each method's conduction edge, 136 levels lay on average 0.53 eV higher in r²SCAN than in the RPA with G₀W₀'s edge, and 0.38 higher in HSE06 (20 and 14% of G₀W₀'s gap). DD-PBE0's and HISS's differed from the RPA's by 2 and 4% of it (root mean squares), though their gaps are 19 and 23% wider. None of those was a one-electron level, or that of a hydroxyl's own search. At 16 sites in ten oxides with other cations than In, Ga and Zn, about 50% more starts were added to r²SCAN's search for a hydroxyl at −1. Fourteen kept their energy within 0.05 eV. One came out 0.09 eV higher, and one 0.74 lower, which lowers its level by about a third of r²SCAN's gap. The following tests are of the same methods in amorphous In–Ga–Zn oxides. At 34 sites r²SCAN's search was repeated with twice the effort and another seed. Of their 60 forms, 49 kept their energy within 0.05 eV. Seven came out lower, by up to 0.4 eV (about 30% of r²SCAN's gap), and four higher, by up to 0.75. Forms in five compositions were relaxed again in cells eight times as large, in r²SCAN at the lower cutoff and with no new search. Some bare vacancies then gave their electrons to the band, and fell by 0.4 to 1.5 eV (30% of r²SCAN's gap or more), so the small cell can hold forms that a film wouldn't. They were all three neutral ones whose filled level lay within 0.3 eV of the conduction edge, three of 13 from there to 0.7, and seven of nine at +1 within 0.6, but none of 13 deeper forms. With electrons kept at the defect, 39 levels moved by 0.05 eV (root mean square; 4% of that gap), and 81 formation energies by 0.06, but 20 others, in which more than five atoms move over 0.5 Å, by 0.18 (15%). Those tests were made before the hydroxyl was searched at −1. With about twice the starts its energy stayed within 0.05 eV at 17 of 24 sites, fell at six, by up to 0.3 eV (about 25% of r²SCAN's gap), and rose at one, by 0.4. A site then also starts from the whole cell's other minima, which lowered about one in eight, by a median of 0.3 eV and up to 1.2. Others may be missed by as much. In cells eight times as large, 20 forms with two electrons trapped beside one H were relaxed again too. Five of the nine whose filled level lay over r²SCAN's conduction edge or within 0.3 eV of it gave them to the band, but none of 11 deeper ones. With their electrons kept, their levels moved by 0.05 eV (root mean square; 3% of r²SCAN's gap). With the hydroxyl, 13 r²SCAN levels differed in VASP by 0.02 eV (2% of the gap), and 11 lay on average 0.57 eV over the RPA's, HSE06's 0.36 over, DD-PBE0's 0.04 under and HISS's 0.06 over (19, 12, 1 and 2% of G₀W₀'s gap). The correction for images puts its whole charge at the H, which by a model of two point charges lowers its level by about 0.02 eV.", "lab_check": "Nothing that this method gives for defects in this film has been checked against measurements. Against six measured amorphous oxides with Sn or Mg, HSE06's gaps were on average 31% too narrow, and HISS's and DD-PBE0's 12 and 15% off (root mean squares). What follows is of the same method in oxides of In, Ga and Zn alone. We found no measured thermodynamic level or formation energy of this defect in an amorphous film, so those and their trends with composition are unchecked. r²SCAN and HSE06 make H a shallow donor in crystalline ZnO, In₂O₃ and β-Ga₂O₃, as H or muonium is observed to be, while DD-PBE0 and HISS put its (+1/−1) level 0.3 eV under β-Ga₂O₃'s conduction edge. In dense amorphous InGaZnO₄ each method makes the lowest H⁺ stabler than the lowest H⁻ up to the conduction edge, in all eight cells, and in HSE06 no neutral atom was stable at any of 58 sites, as measured carriers and muons imply. A hydroxyl beside two trapped electrons, which was searched after that check, is stabler than the cell's lowest H⁺ at the edge in one of them in DD-PBE0 and HISS, and in none in r²SCAN or HSE06. With no bar set, H⁻'s filled level there (at the 50 or so sites where it stood out from the valence band) was on average 27% shallower in HSE06 than a measured state that grows with H but may be OH's, and 3 to 6% deeper in HISS and DD-PBE0. Five of hydrogen's harmonic wavenumbers in crystalline ZnO and In₂O₃ were 5.3% from measured ones in r²SCAN (root mean square, with the stretches' anharmonicity taken out), which just misses our bar of 5%. HSE06's gap of amorphous InGaZnO₄ is 21% under measured ones, and DD-PBE0's and HISS's are 8 to 9% over.", "cell": {"atoms": "Sn52 O104", "side_Å": 12.68, "film's_density_g/cm³": 6.41}, "site": "cell 1, site 63, an O that was chosen at random, apart from its cell's others", "cell's_gap_eV": {"r²SCAN": 0.97, "HSE06": 1.98, "DD-PBE0": 2.77, "HISS": 2.97, "HSE06, relaxed": 2.14}, "calculated_static_permittivity_in_the_correction": 13.4, "charges": [{"charge": "+1", "starting_structures": "61, of which 13 went to another place or bonding", "hydrogen_is": "a hydroxyl", "hydrogen": [{"nearest_O_Å": 0.978, "next_O_Å": 2.12, "between_those_O_Å": 3.05, "nearest_O's_metals": "Sn at 2.04 Å (6 O), Sn at 2.17 Å (6 O)", "Bader_charge_e": 0.61}], "from_the_chosen_site_Å": 2.38, "film's_change": {"furthest_move": "O by 0.68 Å", "move_over_0.5_Å": "1 O", "bonds_broken": "2 Sn–O", "bonds_made": "1 Sn–O"}, "atoms_within_3.5_Å_xyz": "H 0.00 0.00 0.00; O 0.03 -0.66 0.72; O 0.71 1.24 -1.57; O -1.50 1.72 0.39; O 1.70 1.56 0.94; Sn 1.76 -0.31 1.74; Sn -1.11 -2.28 -0.16; O -0.01 -1.84 -1.76; O -2.58 -0.93 -0.44; Sn 0.06 -0.34 -2.96; O 2.97 -0.30 -0.14; Sn 0.15 2.86 0.85; O -0.27 1.73 2.72; Sn 2.77 1.02 -1.63; Sn -2.17 1.16 2.31", "H's_wavenumbers_cm⁻¹": [3534, 1197, 586], "formation_energy_eV": {"r²SCAN": -1.68, "HSE06": -1.59, "DD-PBE0": -1.27, "HISS": -1.34, "HSE06, relaxed": -1.51}, "of_which_the_images'_correction_in_r²SCAN_eV": 0.1, "a_lower_form_one_hop_away": {"hop": "the proton moves to another O", "barrier_in_r²SCAN_eV": 0.3, "formation_energy_eV": {"r²SCAN": -1.8, "HSE06": -1.65, "DD-PBE0": -1.32, "HISS": -1.31, "HSE06, relaxed": -1.57}}, "to_add_for_a_free_energy_eV": {"for its H, against 0.05 bar of H₂": {"100 °C": 0.44, "250 °C": 0.57}}}, {"charge": "0", "searched_without": "any start from the hydroxyl beside trapped electrons, which with one electron may be a form too, and the lowest", "starting_structures": "1, of which 1 gave electrons to the conduction band", "no_form": "r²SCAN found none here, and the hybrids weren't tried."}, {"charge": "−1", "searched_as": "H⁻ on metal", "starting_structures": "30, of which 5 went to another place or bonding and 25 gave electrons to the conduction band", "no_form": "r²SCAN found none here, and the hybrids weren't tried."}, {"charge": "−1", "searched_as": "a hydroxyl beside two trapped electrons", "starting_structures": "126, of which 13 went to another place or bonding, 6 trapped their charge elsewhere in the film and 80 gave electrons to the conduction band", "hydrogen_is": "a hydroxyl", "hydrogen": [{"nearest_O_Å": 1.017, "next_O_Å": 1.54, "between_those_O_Å": 2.55, "nearest_O's_metals": "Sn at 2.04 Å (6 O), Sn at 2.17 Å (4 O)", "Bader_charge_e": 0.64}], "trapped_electrons": {"of_the_highest_filled_level": "Sn with 4 O has 31% (and gains 0.93 e)"}, "from_the_chosen_site_Å": 2.73, "film's_change": {"furthest_move": "Sn by 1.38 Å", "move_over_0.5_Å": "1 Sn and 1 O", "bonds_broken": "2 Sn–O", "bonds_made": "2 Sn–O"}, "atoms_within_3.5_Å_xyz": "H 0.00 0.00 0.00; O 0.38 -0.29 0.90; O -0.64 0.65 -1.24; Sn -0.70 1.07 2.20; Sn 2.31 -0.95 0.80; O 0.09 2.50 0.80; O -2.63 -0.32 0.14; O 1.55 -2.04 -0.84; O -1.45 -2.24 -0.88; Sn -1.68 -0.76 -2.20; Sn 0.11 2.33 -1.96; O 3.07 0.08 -0.96; Sn 2.02 -0.80 -2.54; O 1.24 1.04 -3.00; O 0.22 -1.44 -3.16", "H's_wavenumbers_cm⁻¹": [2710, 1260, 968], "trapped_electrons'_Kohn–Sham_level_eV": {"r²SCAN": 0.02, "HSE06": -0.47, "DD-PBE0": -1.18, "HISS": -0.94, "HSE06, relaxed": -0.77}, "formation_energy_eV": {"r²SCAN": 0.36, "HSE06": 0.15, "DD-PBE0": -0.17, "HISS": -0.06, "HSE06, relaxed": 0.06}, "of_which_the_images'_correction_in_r²SCAN_eV": 0.08, "to_add_for_a_free_energy_eV": {"for its H, against 0.05 bar of H₂": {"100 °C": 0.42}}, "relaxed_at_+1,_in_r²SCAN_at_the_lower_cutoff": {"over_the_form_given_at_+1_eV": 1.15, "film's_furthest_atom_from_its_first_place_Å": 1.32}}], "level_(+1/−1)_from_the_conduction_edge_eV": {"r²SCAN": 1.02, "HSE06": 0.87, "DD-PBE0": 0.55, "HISS": 0.64, "HSE06, relaxed": 0.79}, "that_level_with_the_lower_forms_one_hop_away_eV": {"r²SCAN": 1.08, "HSE06": 0.9, "DD-PBE0": 0.57, "HISS": 0.62, "HSE06, relaxed": 0.81}, "stable_charge_at_the_conduction_edge,_before_any_hop": {"r²SCAN": "+1", "HSE06": "+1", "DD-PBE0": "+1", "HISS": "+1", "HSE06, relaxed": "+1"}, "those_methods_agree_on_it": true, "notes": ["In the second form at −1, in r²SCAN, the highest filled level lies over the conduction edge or within 0.3 eV of it, so in a larger cell the band may take its electrons."], "note_on_the_runs": "A run of rough relaxations has up to four, with the time of all and the steps of the longest.", "run_times": ["rough r²SCAN relaxations of a search, in our DFT code, 61 runs (156 to 157 atoms): 56 to 2,143 s each on 4 vCPUs (AMD EPYC, Intel Xeon).", "relaxations with a learned potential, and not DFT (157 atoms): 6 s on one shared H100.", "r²SCAN relaxation and single point, in our DFT code, 4 runs (156 to 157 atoms): 168 to 336 s each on 8 vCPUs (AMD EPYC, Intel Xeon).", "single points in HSE06, DD-PBE0, HISS, with the search for lower states, in our DFT code, 3 runs (156 to 157 atoms): 40 to 46 s each on one H100.", "HSE06 relaxation and single point, in our DFT code, 3 runs (156 to 157 atoms): 20 to 24 s each on one H100.", "r²SCAN force constants by finite differences, in our DFT code, 2 runs (157 atoms): 338 to 703 s each on 8 vCPUs (AMD EPYC, Intel Xeon).", "the molecule H₂ in each method, in our DFT code (2 atoms): 61 s on one H200.", "single points in r²SCAN, HSE06, DD-PBE0, HISS, with the search for lower states, in our DFT code (156 atoms): 149 s on one H100.", "single points in HSE06, with the search for lower states, in our DFT code (156 atoms): 34 s on one H100."]}